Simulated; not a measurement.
{"formula": "Y2.5Zr2.5Ge3", "space_group": "P6_3/mcm", "property": "random alloy", "of": {"alloy": "(Y1-xZrx)5Ge3", "x": 0.5}, "method": {"name": "r²SCAN on a special quasirandom cell of 64 atoms, at 0 K and without the entropy of mixing", "program": "The DFT code, and icet 4.0 for the arrangement", "known_error": "We have no test on such alloys, and in our tests on eight alloys of two metals, the mixing energy missed the measured or fitted one by 17 meV per atom on average, and by 48 in Cu–Au."}, "notes": ["In our tests on metals, r²SCAN made strong magnets' moments 14% too large on average, and gave moments to many that have no magnetic order, which can also shift a mixing energy.", "Y is spread evenly over 2 kinds of site, though real atoms may prefer one.", "The formation energy is relative to hcp Y (ferromagnetic in r²SCAN, unlike the real metal; the moments lower that metal by about 40 meV per Y atom), ω-Zr (lower in r²SCAN than its usual form) and diamond Ge."], "caution": "Some of these results are doubtful; see the notes after them.", "structure": {"cell": {"a": 8.289, "c": 5.995}, "sites": [[{"Y": 0.5, "Zr": 0.5}, "4d", "1/3", "2/3", 0], [{"Y": 0.5, "Zr": 0.5}, "6g", 0.2491, 0, 0.25], ["Ge", "6g", 0.612, 0, 0.25]], "relaxed_in": "r²SCAN", "starting_structure": "one between the relaxed Y5Ge3 and Zr5Ge3, both begun in the structure of Y5Ge3, which is a calculated one from the Materials Project"}, "values": {"mixing_energy_meV_per_atom": 73.7, "interaction_parameter_eV_per_shared_site": 0.472, "formation_energy_eV_per_atom": -0.827, "net_spin_moment_μB_per_atom": 0.09, "mean_sizes_of_spin_moments_in_atomic_spheres_μB": {"Zr": 0.14}, "density_g_per_cm3": 6.22, "volume_Å3_per_atom": 22.29, "volume_above_vegards_law_percent": -0.6}, "ground_state": {"method": "r²SCAN", "program": "dft", "energy_above_hull_meV_per_atom": 74}, "notes_on_the_results": {"notes": ["The mixing energy takes the end members on the cell's own k-points, and would be 73.5 meV per atom with them on their usual meshes. In our tests on small cells of metals, the k-points left errors of up to 4 meV per atom in the mixing energy.", "Neither end member was found to have moments, and the cell was started with parallel spins on Zr. Another cell, which was started without spin, gave a mixing energy of 77.7 meV per atom, at x = 0.5. No other start was tried, so a lower state may exist.", "The structure is the supercell's average, in Y5Ge3's symmetry, and the atoms lie up to 0.20 Å from its sites. A learned potential took the relaxation's first steps, and DFT finished it."]}, "run_times": {"this_property": ["r²SCAN single point, 11 runs: from 9 s (16 atoms, 150 k-points, light settings) to 6.8 min (32 atoms, 75 k-points, spin-polarised, light settings) on 4 vCPUs, summing to 13 min.", "r²SCAN relaxation (16 atoms, 150 k-points, 4 steps): 14 s on 4 vCPUs (AMD EPYC 9R45).", "r²SCAN single point with band energies (16 atoms, 150 k-points, bands at 68 k-points): 26 s on 4 vCPUs (Intel Xeon 6975P-C).", "The learned potential PET-MAD, first guess at the structure, which DFT may not use (16 atoms): 13 s on 4 vCPUs (AMD EPYC).", "r²SCAN single point, 7 runs (16 atoms): from 17 s (175 k-points, spin-polarised, light settings) to 72 s (300 k-points) on 4 vCPUs (AMD EPYC), summing to 4.1 min.", "r²SCAN single point, 2 runs (64 atoms, 75 k-points): 4.2 min and 12 min (spin-polarised) on 16 vCPUs (AMD EPYC).", "r²SCAN relaxation, 4 runs: from 10 s (16 atoms, 175 k-points, 5 steps) to 12 min (64 atoms, 36 k-points, spin-polarised, 4 steps) on 16 vCPUs (AMD EPYC), summing to 16 min.", "r²SCAN single point with band energies (16 atoms, 175 k-points, bands at 78 k-points): 11 s on 16 vCPUs (AMD EPYC).", "The learned potential PET-OMat, relaxations of the shaken end members, with the choice of their supercell (64 atoms): 24 s on 4 vCPUs (AMD EPYC).", "icet and the learned potential PET-OMat, search for a special quasirandom structure, and its relaxation to start DFT from (64 atoms): 33 s on 4 vCPUs (AMD EPYC).", "Together these used 9.8 vCPU-hours.", "Its runs, timed or not, include those on its pure end members."]}}